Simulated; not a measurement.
{"material": "In₀.₁₈₇₅Al₀.₈₁₂₅N/In₀.₁₂₅Ga₀.₈₇₅N on GaN(0001)", "family": "junctions of wurtzite nitrides and oxides", "design": {"substrate": "GaN", "face": "0001", "first": "In0.1875Al0.8125N", "second": "In0.125Ga0.875N"}, "junction": "In₀.₁₈₇₅Al₀.₈₁₂₅N/In₀.₁₂₅Ga₀.₈₇₅N on GaN(0001)", "substrate": "GaN", "face": "0001", "method": "VASP 6.6.1, with our DFT code for larger cells. Each layer is strained to the substrate's lattice and relaxed in r²SCAN+rVV10. Its band edges are HSE06's, plus the shift that spin–orbit coupling gives the valence edge in r²SCAN. In the second layer, the runs without and with the coupling were repeated with a tighter solver, and the shift is from those. A superlattice of the two, relaxed in r²SCAN, lines them up. An alloy's conduction edge is the centre of its lowest unfolded valley. For the first layer, our DFT code then relaxed the small cell and several random ones of 256 atoms in r²SCAN+rVV10, under the same strain, and calculated their levels in HSE06. The random cells' mean edges take the place of the small cell's. They are lined up with that cell by the mean potential at their atoms. The two programs' energies are matched at the small cell's highest filled and lowest empty levels, and our DFT code's unfolded weights are scaled to match VASP's in the small cell. The superlattice, the spin–orbit shift and the structures that are shown are the small cell's.", "check_against_measurements": {"summary": "Against ten measured wurtzite junctions, all with GaN or ZnO as one side, changes in the barrier for holes were worse than predicting none. That comes from ScAlN on GaN, which missed a second-hand value (Jin et al., 2020, as quoted by Lonergan et al., 2026) by 0.79 eV. Our DFT code gives the same barrier within 0.01, and the cause is unchecked. Scandium was left out of these rules after that was seen. The other nine missed by 0.07 on average, where their measured barriers average only 0.11 and none is over 0.25, so they miss the bar too. Of four barriers for electrons, two came out at about half the measured value, and one at over twice it. Larger barriers are unchecked, and the gaps weren't scored.", "properties": {"barrier for electrons": {"bar": "missed, with only four measured junctions against the six needed, which were 0.18 eV off on barriers that average 0.33", "least_change_taken_as_resolved": "0.35 eV"}, "barrier for holes": {"bar": "missed, with an error in a change of 0.25 eV, or 0.09 without one junction with scandium, where predicting no change has 0.17 and the bar is half of that", "least_change_taken_as_resolved": "0.35 eV"}}, "failed": {"barrier for holes, counting one junction with scandium, which was then left out of the family": "an error in a change of 0.25 eV, against a bar of 0.09 and 0.17 for predicting no change"}}, "limits": "The atoms are at rest and the interfaces abrupt. Each layer is taken as coherent and uniform, whether or not it could be grown so. This method's gaps are mostly too small, by up to about 0.3 eV in cubic III–V compounds, 0.5 in cubic II–VI ones and 0.9 in ZnO, so it can close a narrow gap that is really open. On this polar face the layers' polarisation gives them fields. The barriers are the steps at the interfaces, without those. In the first layer, the small cell lines indium up in a chain, which tends to lift and split its top valence levels. That is why the edges are from larger cells. The splitting and the structures that are shown, the superlattice's too, have the chain, and aren't the random alloy's. The random cells' standard errors are only from the scatter between them, and their edges aren't known to have converged with their size. In the first layer, the highest level of some random cells is a tail state with little of Γ's weight, and their band itself lies lower. The alloy of the second layer has only its small cell. An alloy's small cell can split its top valence bands without any strain, which lifts its valence edge. The small cell also mixes the valleys, so the conduction edge can lie 0.3 eV or more above the cell's lowest level, and is then uncertain by about 0.1. The line-up is the mean over two cuts of the alloy's cell, of which the first is shown. The check against measurements was made without the larger cells or the tighter solver, so it doesn't test those steps.", "definition": "A barrier is the step in energy that a carrier meets in passing from the first layer into the second, as the mean of the superlattice's two interfaces. For electrons it is the second layer's conduction edge less the first's, and for holes the first layer's valence edge less the second's.", "barriers_eV": {"HSE06": {"electrons": -0.657, "holes": -0.518}, "HSE06 with spin–orbit coupling": {"electrons": -0.657, "holes": -0.521}}, "alignment_as_calculated": "of type I, with both carriers in the second layer", "fields_along_0001_in_the_superlattices_layers_MV_per_cm": [4.2, -2.4], "first_layer": {"material": "In0.1875Al0.8125N", "cell": "one special quasirandom structure of 32 atoms, and 12 random cells of 256 for its edges", "unstrained_a_by_Vegards_law_A": 3.184, "mean_strain_in_plane_percent": -0.06, "strain_along_growth_axis_percent": 0.4, "mean_tensile_stress_in_plane_GPa": 0.3, "mean_bond_lengths_A": {"Al–N": 1.908, "In–N": 2.101}, "band_gap_eV": {"HSE06": 3.904, "HSE06 with spin–orbit coupling": 3.908}, "standard_errors_of_the_random_cells_mean_eV": {"valence_edge": 0.02, "conduction_edge": 0.005, "gap": 0.024}, "small_cells_HSE06_valleys_above_its_own_conduction_edge_eV": {"Γ": [0.0], "U": [1.66, 1.71, 1.66], "K": [2.11], "M": [2.46, 2.54, 2.46]}, "small_cells_r2SCAN_splitting_of_top_two_valence_bands_by_strain_and_its_low_symmetry_eV": 0.318, "small_cells_own_highest_level_above_the_valence_edge_eV": 0.244, "structure_before_relaxing": {"cell_A": [[6.364, 0.0, 0.0], [-3.182, 5.511, 0.0], [0.0, 0.0, 10.224]], "symbols": ["In", "N", "Al", "N", "Al", "N", "Al", "N", "Al", "N", "Al", "N", "Al", "N", "Al", "N", "In", "N", "Al", "N", "Al", "N", "Al", "N", "Al", "N", "In", "N", "Al", "N", "Al", "N"], "positions_A": [[0.0, 1.837, 1.278], [0.0, 1.837, 3.195], [1.591, 0.919, 3.834], [1.591, 0.919, 0.639], [0.0, 1.837, 6.39], [0.0, 1.837, 8.307], [1.591, 0.919, 8.946], [1.591, 0.919, 5.751], [-1.591, 4.593, 1.278], [-1.591, 4.593, 3.195], [0.0, 3.674, 3.834], [0.0, 3.674, 0.639], [-1.591, 4.593, 6.39], [-1.591, 4.593, 8.307], [0.0, 3.674, 8.946], [0.0, 3.674, 5.751], [3.182, 1.837, 1.278], [3.182, 1.837, 3.195], [4.773, 0.919, 3.834], [4.773, 0.919, 0.639], [3.182, 1.837, 6.39], [3.182, 1.837, 8.307], [4.773, 0.919, 8.946], [4.773, 0.919, 5.751], [1.591, 4.593, 1.278], [1.591, 4.593, 3.195], [3.182, 3.674, 3.834], [3.182, 3.674, 0.639], [1.591, 4.593, 6.39], [1.591, 4.593, 8.307], [3.182, 3.674, 8.946], [3.182, 3.674, 5.751]]}, "structure_after_relaxing": {"cell_A": [[6.364, 0.0, 0.0], [-3.182, 5.511, 0.0], [0.0, 0.0, 10.261]], "symbols": ["In", "N", "Al", "N", "Al", "N", "Al", "N", "Al", "N", "Al", "N", "Al", "N", "Al", "N", "In", "N", "Al", "N", "Al", "N", "Al", "N", "Al", "N", "In", "N", "Al", "N", "Al", "N"], "positions_A": [[-0.0, 1.834, 1.306], [-0.0, 1.836, 3.461], [1.603, 0.891, 3.937], [1.574, 0.777, 0.466], [-0.0, 1.843, 6.389], [-0.0, 1.852, 8.305], [1.583, 0.904, 8.876], [1.594, 0.895, 5.847], [-1.572, 4.61, 1.198], [-1.461, 4.681, 3.131], [0.0, 3.717, 3.866], [0.0, 3.8, 0.558], [-1.576, 4.587, 6.458], [-1.58, 4.581, 8.331], [0.0, 3.685, 8.922], [-0.0, 3.694, 5.791], [3.182, 1.816, 1.251], [3.182, 1.692, 3.383], [4.761, 0.891, 3.937], [4.79, 0.777, 0.466], [3.182, 1.82, 6.452], [3.182, 1.837, 8.354], [4.781, 0.904, 8.876], [4.77, 0.895, 5.847], [1.572, 4.61, 1.198], [1.461, 4.681, 3.131], [3.182, 3.719, 3.877], [3.182, 3.816, 0.589], [1.576, 4.587, 6.458], [1.58, 4.581, 8.331], [3.182, 3.694, 8.915], [3.182, 3.674, 6.004]]}}, "second_layer": {"material": "In0.125Ga0.875N", "cell": "one special quasirandom structure of 32 atoms", "unstrained_a_by_Vegards_law_A": 3.227, "mean_strain_in_plane_percent": -1.39, "strain_along_growth_axis_percent": 0.8, "mean_tensile_stress_in_plane_GPa": -6.1, "mean_bond_lengths_A": {"Ga–N": 1.944, "In–N": 2.089}, "band_gap_eV": {"HSE06": 2.729, "HSE06 with spin–orbit coupling": 2.73}, "HSE06_valleys_above_conduction_edge_eV": {"Γ": [0.0], "U": [2.35, 2.32, 2.35], "K": [3.23], "M": [3.54, 3.53, 3.54]}, "r2SCAN_splitting_of_top_two_valence_bands_by_strain_and_the_cells_low_symmetry_eV": 0.017, "structure_before_relaxing": {"cell_A": [[6.364, 0.0, 0.0], [-3.182, 5.511, 0.0], [0.0, 0.0, 10.585]], "symbols": ["In", "N", "Ga", "N", "Ga", "N", "Ga", "N", "Ga", "N", "In", "N", "Ga", "N", "Ga", "N", "Ga", "N", "Ga", "N", "Ga", "N", "Ga", "N", "Ga", "N", "Ga", "N", "Ga", "N", "Ga", "N"], "positions_A": [[0.0, 1.837, 1.323], [0.0, 1.837, 3.308], [1.591, 0.919, 3.969], [1.591, 0.919, 0.662], [0.0, 1.837, 6.616], [0.0, 1.837, 8.6], [1.591, 0.919, 9.262], [1.591, 0.919, 5.954], [-1.591, 4.593, 1.323], [-1.591, 4.593, 3.308], [0.0, 3.674, 3.969], [0.0, 3.674, 0.662], [-1.591, 4.593, 6.616], [-1.591, 4.593, 8.6], [0.0, 3.674, 9.262], [0.0, 3.674, 5.954], [3.182, 1.837, 1.323], [3.182, 1.837, 3.308], [4.773, 0.919, 3.969], [4.773, 0.919, 0.662], [3.182, 1.837, 6.616], [3.182, 1.837, 8.6], [4.773, 0.919, 9.262], [4.773, 0.919, 5.954], [1.591, 4.593, 1.323], [1.591, 4.593, 3.308], [3.182, 3.674, 3.969], [3.182, 3.674, 0.662], [1.591, 4.593, 6.616], [1.591, 4.593, 8.6], [3.182, 3.674, 9.262], [3.182, 3.674, 5.954]]}, "structure_after_relaxing": {"cell_A": [[6.364, 0.0, 0.0], [-3.182, 5.511, 0.0], [0.0, 0.0, 10.58]], "symbols": ["In", "N", "Ga", "N", "Ga", "N", "Ga", "N", "Ga", "N", "In", "N", "Ga", "N", "Ga", "N", "Ga", "N", "Ga", "N", "Ga", "N", "Ga", "N", "Ga", "N", "Ga", "N", "Ga", "N", "Ga", "N"], "positions_A": [[-0.0, 1.828, 1.326], [-0.0, 1.738, 3.425], [1.599, 0.904, 4.005], [1.693, 0.876, 0.579], [0.0, 1.809, 6.657], [0.0, 1.827, 8.619], [1.611, 0.916, 9.232], [1.597, 0.903, 5.971], [-1.595, 4.608, 1.275], [-1.681, 4.654, 3.225], [0.0, 3.714, 4.041], [0.0, 3.783, 0.592], [-1.615, 4.591, 6.662], [-1.61, 4.591, 8.602], [-0.0, 3.689, 9.224], [-0.0, 3.672, 6.148], [3.182, 1.829, 1.317], [3.182, 1.833, 3.306], [4.765, 0.904, 4.005], [4.671, 0.876, 0.579], [3.182, 1.84, 6.606], [3.182, 1.848, 8.557], [4.753, 0.916, 9.232], [4.767, 0.903, 5.971], [1.595, 4.608, 1.275], [1.681, 4.654, 3.225], [3.182, 3.686, 3.942], [3.182, 3.664, 0.644], [1.615, 4.591, 6.662], [1.61, 4.591, 8.602], [3.182, 3.664, 9.265], [3.182, 3.675, 5.924]]}}, "superlattice_before_relaxing": {"cell_A": [[6.364, 0.0, 0.0], [-3.182, 5.511, 0.0], [0.0, 0.0, 31.261]], "symbols": ["In", "N", "Al", "N", "Al", "N", "Al", "N", "Al", "N", "Al", "N", "Al", "N", "Al", "N", "In", "N", "Al", "N", "Al", "N", "Al", "N", "Al", "N", "In", "N", "Al", "N", "Al", "N", "In", "N", "Al", "N", "Al", "N", "Al", "N", "In", "N", "Al", "N", "Al", "N", "In", "N", "In", "N", "Ga", "N", "Ga", "N", "Ga", "N", "Ga", "N", "In", "N", "Ga", "N", "Ga", "N", "Ga", "N", "Ga", "N", "Ga", "N", "Ga", "N", "Ga", "N", "Ga", "N", "Ga", "N", "Ga", "N", "In", "N", "Ga", "N", "Ga", "N", "In", "N", "Ga", "N", "Ga", "N", "Ga", "N", "Ga", "N"], "positions_A": [[-0.0, 1.834, 1.306], [-0.0, 1.836, 3.461], [1.603, 0.891, 3.937], [1.574, 0.777, 0.466], [0.0, 1.843, 6.389], [-0.0, 1.852, 8.305], [1.583, 0.904, 8.876], [1.594, 0.895, 5.847], [-1.572, 4.61, 1.198], [-1.461, 4.681, 3.131], [-0.0, 3.717, 3.866], [0.0, 3.8, 0.558], [-1.576, 4.587, 6.458], [-1.58, 4.581, 8.331], [0.0, 3.685, 8.922], [0.0, 3.694, 5.791], [3.182, 1.816, 1.251], [3.182, 1.692, 3.383], [4.761, 0.891, 3.937], [4.79, 0.777, 0.466], [3.182, 1.82, 6.452], [3.182, 1.837, 8.354], [4.781, 0.904, 8.876], [4.77, 0.895, 5.847], [1.572, 4.61, 1.198], [1.461, 4.681, 3.131], [3.182, 3.719, 3.877], [3.182, 3.816, 0.589], [1.576, 4.587, 6.458], [1.58, 4.581, 8.331], [3.182, 3.694, 8.915], [3.182, 3.674, 6.004], [-0.0, 1.834, 11.567], [-0.0, 1.836, 13.722], [1.603, 0.891, 14.198], [1.574, 0.777, 10.727], [-1.572, 4.61, 11.459], [-1.461, 4.681, 13.392], [-0.0, 3.717, 14.127], [0.0, 3.8, 10.818], [3.182, 1.816, 11.512], [3.182, 1.692, 13.644], [4.761, 0.891, 14.198], [4.79, 0.777, 10.727], [1.572, 4.61, 11.459], [1.461, 4.681, 13.392], [3.182, 3.719, 14.138], [3.182, 3.816, 10.85], [0.0, 1.828, 16.717], [0.0, 1.738, 18.816], [1.599, 0.904, 19.396], [1.693, 0.876, 15.97], [0.0, 1.809, 22.048], [0.0, 1.827, 24.01], [1.611, 0.916, 24.623], [1.597, 0.903, 21.362], [-1.595, 4.608, 16.666], [-1.681, 4.654, 18.616], [0.0, 3.714, 19.432], [0.0, 3.783, 15.983], [-1.615, 4.591, 22.053], [-1.61, 4.591, 23.993], [-0.0, 3.689, 24.615], [0.0, 3.672, 21.539], [3.182, 1.829, 16.708], [3.182, 1.833, 18.697], [4.765, 0.904, 19.396], [4.671, 0.876, 15.97], [3.182, 1.84, 21.998], [3.182, 1.848, 23.948], [4.753, 0.916, 24.623], [4.767, 0.903, 21.362], [1.595, 4.608, 16.666], [1.681, 4.654, 18.616], [3.182, 3.686, 19.333], [3.182, 3.664, 16.035], [1.615, 4.591, 22.053], [1.61, 4.591, 23.993], [3.182, 3.664, 24.656], [3.182, 3.675, 21.315], [0.0, 1.828, 27.297], [0.0, 1.738, 29.395], [1.599, 0.904, 29.976], [1.693, 0.876, 26.55], [-1.595, 4.608, 27.246], [-1.681, 4.654, 29.196], [0.0, 3.714, 30.012], [0.0, 3.783, 26.563], [3.182, 1.829, 27.288], [3.182, 1.833, 29.276], [4.765, 0.904, 29.976], [4.671, 0.876, 26.55], [1.595, 4.608, 27.246], [1.681, 4.654, 29.196], [3.182, 3.686, 29.913], [3.182, 3.664, 26.615]]}, "superlattice_after_relaxing": {"cell_A": [[6.364, 0.0, 0.0], [-3.182, 5.511, 0.0], [0.0, 0.0, 31.261]], "symbols": ["In", "N", "Al", "N", "Al", "N", "Al", "N", "Al", "N", "Al", "N", "Al", "N", "Al", "N", "In", "N", "Al", "N", "Al", "N", "Al", "N", "Al", "N", "In", "N", "Al", "N", "Al", "N", "In", "N", "Al", "N", "Al", "N", "Al", "N", "In", "N", "Al", "N", "Al", "N", "In", "N", "In", "N", "Ga", "N", "Ga", "N", "Ga", "N", "Ga", "N", "In", "N", "Ga", "N", "Ga", "N", "Ga", "N", "Ga", "N", "Ga", "N", "Ga", "N", "Ga", "N", "Ga", "N", "Ga", "N", "Ga", "N", "In", "N", "Ga", "N", "Ga", "N", "In", "N", "Ga", "N", "Ga", "N", "Ga", "N", "Ga", "N"], "positions_A": [[0.0, 1.768, 1.347], [-0.0, 1.837, 3.495], [1.599, 0.904, 3.982], [1.6, 0.738, 0.506], [-0.0, 1.856, 6.408], [-0.0, 1.864, 8.303], [1.581, 0.913, 8.872], [1.595, 0.909, 5.872], [-1.583, 4.601, 1.301], [-1.477, 4.694, 3.199], [-0.0, 3.723, 3.893], [-0.0, 3.782, 0.796], [-1.573, 4.596, 6.472], [-1.577, 4.593, 8.329], [-0.0, 3.696, 8.919], [-0.0, 3.702, 5.804], [3.182, 1.815, 1.292], [3.182, 1.694, 3.413], [4.765, 0.904, 3.982], [4.764, 0.738, 0.506], [3.182, 1.828, 6.479], [3.182, 1.847, 8.36], [4.783, 0.913, 8.872], [4.769, 0.909, 5.872], [1.583, 4.601, 1.301], [1.476, 4.695, 3.199], [3.182, 3.713, 3.934], [3.182, 3.817, 0.634], [1.573, 4.596, 6.472], [1.577, 4.593, 8.329], [3.182, 3.709, 8.905], [3.182, 3.682, 6.037], [0.0, 1.847, 11.551], [0.0, 1.844, 13.698], [1.622, 0.888, 14.123], [1.568, 0.786, 10.708], [-1.576, 4.618, 11.43], [-1.471, 4.676, 13.341], [0.0, 3.74, 14.075], [-0.0, 3.81, 10.797], [3.182, 1.836, 11.457], [3.182, 1.709, 13.563], [4.742, 0.888, 14.123], [4.796, 0.786, 10.708], [1.576, 4.618, 11.43], [1.471, 4.676, 13.341], [3.182, 3.716, 14.122], [3.182, 3.834, 10.812], [0.0, 1.837, 16.695], [0.0, 1.726, 18.806], [1.594, 0.902, 19.415], [1.689, 0.844, 15.992], [0.0, 1.805, 22.052], [0.0, 1.823, 24.005], [1.614, 0.914, 24.594], [1.592, 0.904, 21.374], [-1.578, 4.606, 16.75], [-1.67, 4.647, 18.682], [0.0, 3.686, 19.463], [-0.0, 3.805, 15.975], [-1.618, 4.589, 22.042], [-1.611, 4.592, 23.976], [0.0, 3.69, 24.573], [-0.0, 3.666, 21.561], [3.182, 1.787, 16.753], [3.182, 1.813, 18.736], [4.77, 0.902, 19.415], [4.675, 0.844, 15.992], [3.182, 1.837, 21.988], [3.182, 1.845, 23.932], [4.75, 0.914, 24.594], [4.772, 0.904, 21.374], [1.578, 4.606, 16.75], [1.67, 4.647, 18.682], [3.182, 3.673, 19.344], [3.182, 3.656, 16.241], [1.618, 4.589, 22.042], [1.612, 4.592, 23.976], [3.182, 3.661, 24.617], [3.182, 3.669, 21.322], [0.0, 1.837, 27.231], [0.0, 1.757, 29.331], [1.597, 0.89, 29.855], [1.696, 0.876, 26.519], [-1.598, 4.6, 27.18], [-1.684, 4.638, 29.116], [-0.0, 3.732, 29.946], [-0.0, 3.787, 26.513], [3.182, 1.838, 27.24], [3.182, 1.855, 29.23], [4.767, 0.89, 29.855], [4.668, 0.876, 26.519], [1.598, 4.6, 27.18], [1.684, 4.638, 29.116], [3.182, 3.713, 29.872], [3.182, 3.661, 26.563]]}, "run_times": ["r²SCAN+rVV10 relaxation of the 32-atom cell in our DFT code (32 atoms): 11 s on 16 vCPUs (AMD EPYC).", "HSE06 levels of the 32-atom cell in our DFT code (32 atoms): 21 s on 16 vCPUs (AMD EPYC).", "r²SCAN+rVV10 relaxation of a random cell of 256 atoms in our DFT code, 12 runs (256 atoms): 112 to 418 s each on 32 vCPUs (AMD EPYC, Intel Xeon).", "HSE06 levels of a random cell of 256 atoms in our DFT code, 12 runs (256 atoms): 11 to 21 s each on one H200."]}